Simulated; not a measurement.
{"formula": "Ba5SrPt3", "space_group": "P2/m", "property": "Bader charges", "method": {"name": "r²SCAN, with Bader's analysis of the density", "program": "our DFT code", "known_error": "In our tests on over 100 crystals, our DFT code's and VASP's mean charges of an element differed by 0.01 e in the median, and by about 0.3 e at most, in perchlorates, where our DFT code's match a calculation with all the electrons."}, "notes": ["Sites are numbered by element in the order of the structure's list, and are given only where an element's atoms differ by 0.05 e or more.", "A Bader charge is not an oxidation state: in a salt it's usually smaller, and in an alloy it also counts how the atoms share the space.", "Our own script averages the atoms' charges, and gives any maximum of the density on a bond between two like atoms of a non-metal or metalloid to those atoms.", "Electrons between the atoms, as in an electride, count as an atom's unless the density has a maximum there.", "The values leave out spin–orbit coupling."], "values": {"mean_charges_e": {"Ba": 0.98, "Sr": 0.95, "Pt": -1.94}, "charges_of_unlike_sites_e": {"Ba1": 0.97, "Ba2": 1.02, "Ba3": 0.96, "Ba4": 0.97, "Ba5": 0.96, "Pt1": -1.87, "Pt2": -1.84, "Pt3": -2.03, "Pt4": -1.95}, "mean_basin_volumes_Å3": {"Ba": 39.7, "Sr": 36.3, "Pt": 49.5}}, "structure": {"cell": {"a": 7.438, "b": 4.613, "c": 22.361, "beta": 90.52}, "sites": [["Ba", "2m", 0.2847, 0, 0.8943], ["Ba", "2m", 0.3007, 0, 0.2345], ["Ba", "2m", 0.3047, 0, 0.5697], ["Ba", "2n", 0.1928, 0.5, 0.4005], ["Ba", "2n", 0.2131, 0.5, 0.0644], ["Sr", "2n", 0.2016, 0.5, 0.7327], ["Pt", "1a", 0, 0, 0], ["Pt", "1h", 0.5, 0.5, 0.5], ["Pt", "2m", 0.006, 0, 0.6687], ["Pt", "2n", 0.4929, 0.5, 0.8314]], "relaxed_in": "r²SCAN", "starting_structure": "a calculated one from the Alexandria database"}, "ground_state": {"method": "r²SCAN", "program": "our DFT code", "energy_above_hull_meV_per_atom": 4, "magnetic_order": "none"}, "run_times": {"this_property": ["Our DFT code, r²SCAN single point with Bader charges (18 atoms, 140 k-points): 40 s on 16 vCPUs (AMD EPYC)."]}}